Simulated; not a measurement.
{"formula": "Y2PdSb2", "space_group": "P6_3mc", "property": "relaxed structure and formation energy", "method": {"name": "r²SCAN+rVV10", "program": "dft"}, "notes": ["A learned potential took the relaxation's first steps, and DFT finished it. No distortion of lower symmetry was looked for, except any that an order of spins or orbitals brings, so the crystal may be unstable against one.", "The values with spin–orbit coupling rest on a further run, with no atom moved. All the others leave it out.", "The hull is built from a list of measured and predicted phases of these elements, in the same method. Most of those were relaxed by a learned potential and then loosely by DFT, which in a few left the potential's cell as it was.", "In our tests the cohesive energies of 22 transition metals missed by 0.4 eV per atom on average, and a compound carries its elements' errors in proportion.", "The states at the Fermi level are averaged over about 0.1 eV.", "A label such as Y1 counts that element's sites, in the structure's order.", "Our list of phases has no other structure of this formula, so none was compared."], "values": {"formation_energy_eV_per_atom": -1.264, "energy_above_hull_meV_per_atom": 42, "cohesive_energy_eV_per_atom": 5.01, "band_gap_eV": 0.0, "states_at_fermi_level_per_eV_per_atom": 0.09, "unenhanced_sommerfeld_coefficient_mJ_per_K2_per_mol_of_atoms": 0.2, "density_g_per_cm3": 6.95, "volume_Å3_per_atom": 25.23, "magnetic_order": "none", "formation_energy_with_spin_orbit_eV_per_atom": -1.262, "band_gap_with_spin_orbit_eV": 0.0, "states_at_fermi_level_with_spin_orbit_per_eV_per_atom": 0.1, "dimensions_of_bonding": 3, "is_polar": true, "nearest_neighbours_Å": {"Pd–Sb": 2.7, "Y–Pd": 2.94, "Y–Sb": 3.06}, "neighbours": {"Y1": "3 Pd at 2.94 Å and 6 Sb (3 at 3.06 and 3 at 3.32 Å)", "Y2": "6 Sb (3 at 3.12 and 3 at 3.15 Å)", "Pd": "4 Sb (3 at 2.70 and 1 at 2.97 Å) and 3 Y at 2.94 Å", "Sb1": "1 Pd at 2.97 Å and 6 Y (3 at 3.06 and 3 at 3.15 Å)", "Sb2": "3 Pd at 2.70 Å and 6 Y (3 at 3.12 and 3 at 3.32 Å)"}, "shortest_distances_of_other_pairs_Å": {"Y–Y": 3.78}, "lowest_mixture_of_other_formulas": [{"formula": "YPdSb", "space_group": "F-43m", "share_of_atoms": 0.6, "formation_energy_eV_per_atom": -1.24, "structure_is_from": "the Materials Project"}, {"formula": "YSb", "space_group": "Fm-3m", "share_of_atoms": 0.4, "formation_energy_eV_per_atom": -1.405, "structure_is_from": "the Materials Project"}], "energy_above_that_mixture_meV_per_atom": 42}, "structure": {"cell": {"a": 4.513, "c": 14.301}, "sites": [["Y", "2b", "1/3", "2/3", 0], ["Y", "2b", "1/3", "2/3", 0.264], ["Pd", "2a", 0, 0, 0.0955], ["Sb", "2a", 0, 0, 0.3877], ["Sb", "2b", "1/3", "2/3", 0.6442]], "relaxed_in": "r²SCAN+rVV10", "before_relaxation": {"source": "a calculated one, made by putting other elements into a structure from the Materials Project or the Crystallography Open Database and relaxing it with the learned potential PET-OMat", "space_group": "P6_3mc", "cell": {"a": 4.543, "c": 14.352}, "sites": [["Y", "2b", "1/3", "2/3", 0], ["Y", "2b", "1/3", "2/3", 0.2636], ["Pd", "2a", 0, 0, 0.0953], ["Sb", "2a", 0, 0, 0.3867], ["Sb", "2b", "1/3", "2/3", 0.6441]]}}, "notes_on_the_results": {"notes": ["The formation energy is relative to hcp Y (ferromagnetic in r²SCAN+rVV10, unlike the real metal; the moments lower that metal by about 40 meV per Y atom), fcc Pd (ferromagnetic in r²SCAN+rVV10, unlike the real metal; the moments lower that metal by about 10 meV per Pd atom) and rhombohedral Sb.", "No lower state came from starting with parallel spins.", "It has no gap, as the valence and conduction bands overlap, by at least 0.29 eV.", "With spin–orbit coupling it has no gap, as the valence and conduction bands overlap by at least 0.35 eV. Without it there is none, as they overlap by at least 0.29 eV. The two overlaps come from different k-points, so a change in them needn't all be the coupling's."], "on_the_method": {"known_error": "On compounds with a large volume per atom in our tests, it missed measured formation enthalpies by 0.06 eV per atom and volumes by 1.7% on average. Its competing phases and elements may have used any of our builds. Put on one zero, their energies agreed within 0.13 meV per atom in nine of ten, but about one magnetic run in fifty ended in another state."}}, "run_times": {"relaxation_and_ground_state": ["r²SCAN+rVV10 single point, 5 runs (10 atoms): from 13 s (192 k-points, spin-polarised, light settings) to 51 s (484 k-points) on 4 vCPUs (Intel Xeon), summing to 2.0 min.", "r²SCAN+rVV10 relaxation (10 atoms, 192 k-points, 6 steps): 21 s on 4 vCPUs (AMD EPYC 9R45).", "r²SCAN+rVV10 single point with band energies, 4 runs (10 atoms, 243 k-points): from 15 s (bands at 18 k-points) to 65 s (bands at 101 k-points) on 4 vCPUs, summing to 2.6 min.", "r²SCAN+rVV10 single point with density of states (10 atoms, 98 k-points, 784-point k-mesh for the density of states): 26 s on 4 vCPUs (Intel Xeon).", "r²SCAN+rVV10+SOC single point with density of states (10 atoms, 98 k-points, 784-point k-mesh for the density of states): 4 s on one H100 GPU.", "r²SCAN+rVV10+SOC single point with band energies (10 atoms, 98 k-points, bands at 9 k-points): 19 s on 16 vCPUs (Intel Xeon 6975P-C).", "Together these used 27 vCPU-minutes and 4 s of an H100."]}}